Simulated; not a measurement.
{"formula": "SrMgAg2Sn2", "space_group": "P-3m1", "property": "Mössbauer parameters", "of": {"nucleus": "119Sn"}, "method": {"name": "r²SCAN", "program": "dft", "known_error": "In our tests its isomer shifts missed 27 measured ones by 0.12 mm/s on average, and its splittings were typically a quarter off, and too large for tin(II)."}, "notes": ["The parameters are for atoms at rest. Velocities are for the γ ray of 23.87 keV. The splitting has the sign of eQVzz, for the excited level's tabulated quadrupole moment Q of −132 mb (Stone, IAEA, INDC(NDS)-0833, 2021).", "The isomer shift is against CaSnO₃ or SnO₂, from the density at the nucleus by a straight line that is fitted to the measured shifts of 27 sites. How well it ranks similar crystals hasn't been tested.", "Spin–orbit coupling is left out, which can move the gradients at and beside Sn. In our tests it moved some heavy elements' by next to nothing, and Bi's in Bi₂Se₃ by over half."], "values": {"sites": {"Sn": {"isomer_shift_mm_per_s": 2.0, "quadrupole_splitting_mm_per_s": -0.69, "Vzz_1e21_V_per_m2": 8.27, "asymmetry": 0, "Vzz_axis": "along c (towards a neighbouring Ag)"}}}, "structure": {"cell": {"a": 4.694, "c": 7.755}, "sites": [["Sr", "1a", 0, 0, 0], ["Mg", "1b", 0, 0, 0.5], ["Ag", "2d", "1/3", "2/3", 0.3434], ["Sn", "2d", "1/3", "2/3", 0.7317]], "relaxed_in": "r²SCAN", "starting_structure": "a calculated one from the Alexandria database"}, "ground_state": {"method": "r²SCAN", "program": "dft", "energy_above_hull_meV_per_atom": 44, "magnetic_order": "none"}, "notes_on_the_results": {"notes": ["By Löwdin's projections, Sn's valence shell holds 1.53 s and 3.46 p electrons, of which the p orbital along the axis of Vzz holds 1.09 electrons, and the two across it 1.18 each on average. These counts move charge from anions to cations, so they compare only between sites with like neighbours, and to about 0.03 electron. In our tests an imbalance of under 0.2 electron followed the gradient poorly. In a few test crystals an s electron was worth about +3.6 mm/s of shift, and a p electron −0.4."]}, "run_times": {"this_property": ["r²SCAN single point with electric field gradients (6 atoms, 3,300 k-points): 12 s on 16 vCPUs (AMD EPYC).", "r²SCAN single point with electric field gradients (6 atoms, 1,536 k-points): 20 s on 4 vCPUs (AMD EPYC).", "r²SCAN single point (6 atoms, 756 k-points): 19 s on 4 vCPUs (AMD EPYC).", "Together these used 5.8 vCPU-minutes."]}}